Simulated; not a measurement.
{"material": "amorphous SiO₂/largely crystalline HfO₂ with an oxide layer of 50% Nb and 50% Tm, at 10.9×10¹⁴ cations/cm²", "family": "thinner and thicker dipole layers between amorphous silica and largely crystalline hafnia", "design": {"dopant": "Nb", "codopant": "Tm", "share": 50, "cations": 12}, "added_cations_1e14_per_cm2": {"Nb": 5.44, "Tm": 5.44}, "method": "Learned potentials made this structure. NEP89 quenched the two films, and PET-MAD relaxed them, and then, with every mass set to 25 u, melted the middle of the stack at 5000 K, held it at 3200 K for 4.5 ps, cooled it to 1400 K in 9 ps and then to 100 K, and relaxed it. r²SCAN in our DFT code at 500 eV (PAW, Γ point, dipole correction) then relaxed it for up to 12 steps, towards 0.12 eV/Å. Atoms tagged 0 stayed where the potentials put them, and those tagged 2 moved as one body. The undoped stacks' and crystalline oxides' values were calculated beforehand in our DFT code, with the same PAW files. A threshold shift is the vacuum step of a blank, which is the same stack with a layer of HfO₂, less this stack's. The learned potential is poor for open 4f shells, so it melted Lu in place of Tm, and only the DFT relaxation tells the two apart. There Tm is trivalent, with its 4f electrons held in the core, so their levels are left out of the gap. The blank's layer has as many cations as this one. What HSE06 adds to the blank is taken from a blank with eight. No cell was tested for whether bonds still join the silica to the hafnia.", "check_against_measurements": "At this dose the method failed its check. With La, Al and Y, mean shifts from the blank were 0.37 V off, where predicting no shift gives 0.29, though the three came out in the measured order. From the stack with no layer, which wasn't the check's zero, they were 0.20 V off. The measured values were interpolated or scaled from other doses, and the other elements and quantities are unchecked at this one. No measured shift was compared for Nb. No measured shift was compared for Tm.", "limits": "There is no silicon channel, gate metal or fixed charge, and the layer was put at the interface by hand. The potentials have no explicit long-range electrostatics. PET-MAD's energies favour large dipoles more than r²SCAN's do, so it probably exaggerates differences between layers. The slab's free faces can set its gap. The melt's height is fixed by an assumed volume for each oxide, which the added thickness mostly repeats.", "note": "This is one small glass. Its step scatters from glass to glass by 0.6 to 1.2 V, depending on the layer, so only the mean of many is a prediction. A state's shares are as our DFT code divides it among the atoms, and another division would give other shares.", "caution": "Some of these results are doubtful; see the notes after them.", "zero_of_the_shifts": "The blank only adds HfO₂ to HfO₂, which should shift nothing, yet its vacuum step lies 0.41 ± 0.05 V from that of the stack with no layer, for an unknown cause. So the zero of these shifts is unsure by about that much, and those from the blank were mostly more negative than the measured ones. This layer's mean shift is negative from the blank and positive from the stack with no layer, so the calculation doesn't show which way it moves a threshold.", "threshold_shift_of_all_cells_V": {"mean": -0.107, "standard_error": 0.078, "cells": 128, "mean_from_the_stack_with_no_layer": 0.303}, "r2SCAN": {"vacuum_step_hafnia_less_silica_eV": -1.853, "slab_gap_eV": 3.083, "highest_filled_state_shares": {"O": 0.95, "Si": 0.03, "Hf": 0.0, "Nb": 0.01, "Tm": 0.01}, "lowest_empty_state_shares": {"O": 0.32, "Si": 0.0, "Hf": 0.05, "Nb": 0.62, "Tm": 0.0}, "threshold_shift_V": 0.022, "largest_force_left_eV_per_angstrom": 0.239, "dopants": {"Nb": {"effective_coordination_number": 4.64, "oxygen_bond_angstrom": 1.92, "share_of_its_oxygens_on_Si": 0.27, "share_of_its_oxygens_on_Hf": 0.35}, "Tm": {"effective_coordination_number": 5.39, "oxygen_bond_angstrom": 2.22, "share_of_its_oxygens_on_Si": 0.41, "share_of_its_oxygens_on_Hf": 0.3}}, "Si_O_Si_bridges": 41, "oxygens_on_one_Si": 15, "O_O_bonds": 0}, "structure_from_the_learned_potentials": {"cell_angstrom": [10.5, 10.5, 31.0], "elements": "O Si O Si O O O Si Si Si Si O O O O O O O Si O O O O O O O O Si Si O O O Si Si Si Si O O O O O Si O Si Si O O Si O O O Si Si Si O O Si O O O O O O O O O O Si Si O O Si O O O Hf Hf O O O O Hf Hf O O Hf O O O Hf Hf O Hf O O O O O O Hf Hf Hf O Hf Hf O O O O O O O O O Hf Hf Hf O O O O Hf Hf O O O Hf O O Hf O Hf Hf O Hf O O O O Hf O O O O Nb O O O O Nb O O O O O O O O Tm O Tm Tm Nb Nb Tm O O O O O Nb O Tm O O Nb O O O Tm", "tags": "000111001000100001110011001000101100001100001110000111111100111110111110122111221122221221111121112222111211111111122221222222111121212122122222111111111111111111111111111111111111", "positions_angstrom": [[5.39, 8.342, 5.834], [2.246, 3.444, 5.917], [2.34, 6.485, 7.902], [9.767, 10.142, 14.537], [9.136, 5.287, 10.687], [5.46, 6.563, 12.661], [1.194, 2.421, 5.2], [0.856, 8.887, 6.416], [7.806, 4.627, 10.043], [4.861, 2.137, 6.532], [2.404, 6.354, 6.272], [0.125, 1.775, 7.525], [9.536, 9.126, 10.534], [1.341, 10.381, 5.978], [5.27, 7.155, 8.149], [6.27, 3.005, 6.544], [5.158, 4.375, 8.392], [3.304, 3.733, 10.23], [0.862, 1.428, 11.269], [2.928, 8.707, 12.847], [3.773, 2.955, 5.625], [7.704, 4.504, 8.428], [7.775, 7.679, 11.897], [7.892, 6.502, 15.254], [3.962, 6.274, 5.904], [1.108, 8.76, 8.013], [2.376, 8.26, 10.177], [6.443, 4.4, 7.397], [5.823, 9.786, 6.447], [7.312, 9.922, 5.858], [7.666, 0.356, 10.239], [1.628, 7.661, 5.677], [6.38, 6.972, 11.462], [2.691, 3.79, 11.805], [0.986, 2.712, 8.505], [5.941, 8.342, 9.005], [6.418, 5.698, 6.405], [5.719, 9.681, 8.076], [1.426, 10.435, 11.592], [0.655, 0.418, 14.311], [4.353, 1.982, 8.083], [0.433, 1.247, 6.021], [5.031, 0.62, 5.974], [8.786, 10.09, 6.411], [9.241, 8.376, 11.997], [5.515, 8.079, 10.54], [3.951, 10.465, 11.182], [1.553, 7.498, 8.915], [9.752, 8.802, 6.148], [9.444, 0.815, 5.559], [1.853, 4.984, 5.582], [9.0, 5.352, 15.482], [0.134, 5.177, 10.121], [2.68, 9.377, 11.373], [1.55, 2.595, 12.163], [7.242, 9.124, 16.189], [8.129, 1.626, 11.117], [5.413, 2.281, 10.368], [0.121, 3.906, 9.152], [8.699, 10.322, 8.026], [7.567, 8.304, 9.102], [6.643, 5.594, 10.593], [2.87, 4.974, 12.956], [0.342, 6.618, 9.442], [1.325, 1.712, 9.734], [2.088, 3.343, 7.516], [1.227, 4.9, 11.263], [8.431, 9.632, 9.459], [4.526, 3.12, 9.286], [7.914, 3.086, 10.505], [3.95, 2.686, 12.487], [5.295, 6.881, 6.547], [5.964, 9.378, 20.145], [7.704, 0.557, 25.796], [7.376, 9.307, 23.983], [4.553, 5.813, 21.735], [7.253, 0.544, 20.553], [0.748, 7.552, 22.067], [10.145, 0.562, 25.745], [4.847, 9.314, 23.786], [3.246, 1.603, 15.876], [2.002, 4.086, 20.558], [1.014, 4.057, 24.272], [2.453, 4.056, 25.798], [4.894, 7.562, 25.745], [8.85, 5.807, 25.372], [8.709, 7.597, 21.834], [7.704, 4.057, 25.8], [2.127, 2.307, 23.984], [9.813, 2.31, 21.669], [7.25, 7.58, 20.218], [2.291, 9.125, 16.063], [7.254, 3.997, 20.385], [5.95, 0.513, 22.159], [2.454, 0.556, 25.798], [8.737, 4.051, 21.91], [4.884, 0.398, 13.766], [0.728, 2.402, 20.156], [7.376, 2.309, 23.984], [3.598, 5.807, 25.373], [3.599, 9.306, 25.371], [6.264, 4.059, 24.273], [3.427, 4.081, 21.972], [9.754, 5.824, 21.65], [9.824, 9.321, 21.645], [2.126, 9.307, 23.983], [8.683, 0.538, 21.992], [5.942, 7.587, 22.067], [0.71, 0.612, 22.075], [0.745, 4.08, 22.128], [0.776, 5.868, 20.199], [5.96, 4.024, 22.087], [5.935, 2.176, 20.212], [5.871, 5.833, 20.274], [4.604, 2.294, 21.657], [1.013, 0.557, 24.272], [8.85, 2.308, 25.373], [10.145, 4.063, 25.742], [10.099, 2.314, 23.788], [8.471, 9.368, 20.054], [7.705, 7.557, 25.797], [1.014, 7.558, 24.27], [8.849, 9.307, 25.372], [2.454, 7.556, 25.796], [10.098, 9.316, 23.786], [10.097, 5.816, 23.786], [4.628, 9.236, 21.608], [4.148, 7.408, 17.542], [8.424, 2.244, 20.132], [1.935, 0.727, 20.34], [2.126, 5.806, 23.983], [6.383, 3.648, 16.589], [6.263, 7.557, 24.272], [3.458, 0.458, 21.63], [6.263, 0.557, 24.271], [6.732, 4.175, 18.467], [7.376, 5.806, 23.986], [10.145, 7.562, 25.742], [5.104, 7.909, 15.132], [3.599, 2.306, 25.374], [4.849, 2.313, 23.789], [4.894, 4.061, 25.744], [4.895, 0.559, 25.744], [4.847, 5.816, 23.788], [5.035, 1.312, 12.052], [8.623, 0.723, 15.024], [10.105, 8.898, 15.619], [4.089, 3.602, 17.667], [3.339, 8.801, 19.777], [0.829, 7.633, 16.291], [7.163, 1.617, 12.442], [4.632, 10.111, 17.032], [0.909, 9.279, 20.276], [9.144, 9.501, 13.174], [3.216, 2.457, 20.062], [3.309, 7.525, 21.837], [5.614, 5.427, 16.282], [8.349, 3.977, 16.08], [4.923, 5.604, 18.361], [2.614, 0.488, 18.416], [6.273, 0.385, 15.506], [0.767, 5.742, 13.219], [6.518, 7.457, 16.241], [1.892, 7.526, 20.427], [3.842, 6.913, 13.785], [10.162, 6.087, 16.371], [1.497, 7.747, 18.083], [5.844, 1.706, 17.243], [6.715, 7.228, 18.202], [6.522, 2.528, 14.887], [3.934, 1.75, 17.53], [9.62, 4.683, 14.103], [8.407, 2.624, 14.166], [9.726, 1.548, 11.551], [1.776, 6.784, 14.902], [3.343, 9.003, 17.732], [8.394, 5.797, 20.126], [10.416, 7.367, 12.369], [3.23, 5.76, 19.972], [2.688, 0.004, 14.465]]}, "structure_after_r2SCAN": {"cell_angstrom": [10.5, 10.5, 31.0], "elements": "O Si O Si O O O Si Si Si Si O O O O O O O Si O O O O O O O O Si Si O O O Si Si Si Si O O O O O Si O Si Si O O Si O O O Si Si Si O O Si O O O O O O O O O O Si Si O O Si O O O Hf Hf O O O O Hf Hf O O Hf O O O Hf Hf O Hf O O O O O O Hf Hf Hf O Hf Hf O O O O O O O O O Hf Hf Hf O O O O Hf Hf O O O Hf O O Hf O Hf Hf O Hf O O O O Hf O O O O Nb O O O O Nb O O O O O O O O Tm O Tm Tm Nb Nb Tm O O O O O Nb O Tm O O Nb O O O Tm", "tags": "000111001000100001110011001000101100001100001110000111111100111110111110122111221122221221111121112222111211111111122221222222111121212122122222111111111111111111111111111111111111", "positions_angstrom": [[5.39, 8.342, 5.834], [2.246, 3.444, 5.917], [2.34, 6.485, 7.902], [9.407, 10.12, 14.406], [9.124, 5.254, 10.677], [5.382, 6.518, 12.67], [1.194, 2.421, 5.2], [0.856, 8.887, 6.416], [7.795, 4.57, 10.044], [4.861, 2.137, 6.532], [2.404, 6.354, 6.272], [0.125, 1.775, 7.525], [9.525, 9.022, 10.495], [1.341, 10.381, 5.978], [5.27, 7.155, 8.149], [6.27, 3.005, 6.544], [5.158, 4.375, 8.392], [3.259, 3.732, 10.185], [0.838, 1.411, 11.23], [2.89, 8.644, 12.808], [3.773, 2.955, 5.625], [7.704, 4.504, 8.428], [7.736, 7.516, 11.826], [7.616, 6.502, 15.055], [3.962, 6.274, 5.904], [1.108, 8.76, 8.013], [2.376, 8.249, 10.153], [6.443, 4.4, 7.397], [5.823, 9.786, 6.447], [7.312, 9.922, 5.858], [7.617, 0.248, 10.193], [1.628, 7.661, 5.677], [6.306, 6.867, 11.448], [2.652, 3.767, 11.766], [0.986, 2.712, 8.505], [5.941, 8.342, 9.005], [6.418, 5.698, 6.405], [5.719, 9.681, 8.076], [1.53, 10.483, 11.696], [0.229, 0.494, 14.183], [4.353, 1.982, 8.083], [0.433, 1.247, 6.021], [5.031, 0.62, 5.974], [8.786, 10.09, 6.411], [9.149, 8.288, 11.947], [5.513, 8.018, 10.526], [3.993, 10.388, 11.052], [1.553, 7.498, 8.915], [9.752, 8.802, 6.148], [9.444, 0.815, 5.559], [1.853, 4.984, 5.582], [8.707, 5.325, 15.237], [0.119, 5.194, 10.089], [2.741, 9.321, 11.346], [1.413, 2.645, 12.115], [7.076, 9.254, 16.337], [8.106, 1.531, 11.026], [5.397, 2.309, 10.354], [0.121, 3.906, 9.152], [8.699, 10.322, 8.026], [7.564, 8.247, 9.039], [6.586, 5.456, 10.637], [2.819, 4.892, 12.968], [0.309, 6.634, 9.41], [1.343, 1.675, 9.71], [2.088, 3.343, 7.516], [1.245, 4.96, 11.206], [8.434, 9.559, 9.419], [4.505, 3.131, 9.269], [7.943, 3.016, 10.457], [3.821, 2.6, 12.39], [5.295, 6.881, 6.547], [5.193, 9.365, 19.686], [6.876, 0.555, 25.303], [6.548, 9.305, 23.489], [3.748, 5.812, 21.233], [6.476, 0.544, 20.062], [-0.055, 7.56, 21.572], [9.316, 0.56, 25.252], [4.019, 9.311, 23.293], [2.696, 1.658, 15.493], [1.223, 4.094, 20.042], [0.185, 4.055, 23.778], [1.625, 4.054, 25.304], [4.066, 7.56, 25.251], [8.021, 5.805, 24.878], [7.927, 7.589, 21.392], [6.876, 4.055, 25.307], [1.298, 2.305, 23.49], [9.029, 2.309, 21.157], [6.485, 7.578, 19.859], [1.863, 9.205, 15.776], [6.466, 4.007, 19.884], [5.158, 0.532, 21.66], [1.626, 0.554, 25.304], [7.935, 4.037, 21.408], [4.636, 0.39, 13.643], [-0.043, 2.385, 19.658], [6.548, 2.306, 23.491], [2.77, 5.804, 24.879], [2.771, 9.303, 24.878], [5.435, 4.056, 23.779], [2.616, 4.093, 21.479], [8.983, 5.809, 21.16], [9.052, 9.334, 21.155], [1.298, 9.305, 23.49], [7.887, 0.553, 21.499], [5.139, 7.58, 21.598], [-0.088, 0.609, 21.585], [-0.057, 4.075, 21.619], [-0.003, 5.874, 19.721], [5.158, 4.016, 21.587], [5.13, 2.174, 19.682], [5.086, 5.822, 19.793], [3.813, 2.307, 21.158], [0.184, 0.555, 23.779], [8.022, 2.306, 24.88], [9.316, 4.06, 25.248], [9.27, 2.312, 23.294], [7.693, 9.356, 19.603], [6.876, 7.555, 25.304], [0.185, 7.555, 23.776], [8.021, 9.305, 24.879], [1.625, 7.554, 25.302], [9.269, 9.314, 23.292], [9.269, 5.814, 23.293], [3.837, 9.264, 21.14], [3.478, 7.5, 17.108], [7.634, 2.246, 19.621], [1.179, 0.717, 19.838], [1.298, 5.804, 23.49], [5.91, 3.814, 16.021], [5.435, 7.555, 23.778], [2.664, 0.49, 21.172], [5.434, 0.554, 23.778], [5.985, 4.273, 17.942], [6.548, 5.804, 23.492], [9.316, 7.56, 25.249], [5.046, 8.319, 14.944], [2.77, 2.304, 24.88], [4.02, 2.311, 23.296], [4.066, 4.059, 25.251], [4.066, 0.557, 25.25], [4.019, 5.814, 23.294], [4.995, 1.274, 11.979], [8.229, 0.634, 14.926], [9.737, 8.832, 15.41], [3.185, 3.75, 17.292], [2.601, 8.92, 19.407], [0.523, 7.613, 16.026], [7.124, 1.513, 12.334], [4.264, 10.272, 16.919], [0.126, 9.295, 19.788], [8.861, 9.479, 13.021], [2.447, 2.469, 19.584], [2.515, 7.53, 21.372], [4.939, 5.552, 15.655], [7.955, 4.01, 15.853], [4.179, 5.65, 17.827], [1.969, 0.547, 17.949], [5.922, 0.371, 15.375], [0.666, 5.622, 13.184], [6.366, 7.645, 16.021], [1.127, 7.538, 19.946], [3.84, 6.721, 13.974], [9.911, 6.016, 16.086], [0.926, 7.718, 17.85], [5.202, 2.002, 16.747], [6.052, 7.196, 17.84], [6.267, 2.52, 14.526], [3.302, 1.917, 17.152], [9.356, 4.615, 13.903], [8.24, 2.546, 14.022], [9.703, 1.418, 11.435], [1.644, 6.728, 14.802], [2.892, 9.179, 17.419], [7.619, 5.797, 19.665], [10.336, 7.351, 12.453], [2.458, 5.795, 19.492], [2.289, 0.018, 14.076]]}, "notes_on_the_results": {"known_limit": "Where our DFT code holds a lanthanide's 4f shell in the core, it uses pslibrary's PAW files with an added f projector. That projector was set by agreement with VASP, so a repeat in VASP isn't wholly independent. "}, "run_times": ["melt and quench of 2 cells with the learned potential PET-MAD, 64 runs (180 atoms): 2,581 to 5,042 s each on 4 vCPUs (AMD EPYC, Intel Xeon).", "r²SCAN relaxation in our DFT code, 128 runs (180 atoms): 157 to 736 s each on 16 vCPUs (AMD EPYC, Intel Xeon).", "HSE06 single point in our DFT code, 4 runs (180 atoms): 952 to 1,019 s each on 16 vCPUs (AMD EPYC)."]}